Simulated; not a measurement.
{"formula": "Cs2CdSnO4", "space_group": "I-4", "property": "Mössbauer parameters", "of": {"nucleus": "119Sn"}, "method": {"name": "r²SCAN", "program": "dft", "known_error": "In our tests its isomer shifts missed 27 measured ones by 0.12 mm/s on average, and its splittings were typically a quarter off, and too large for tin(II)."}, "notes": ["The parameters are for atoms at rest. Velocities are for the γ ray of 23.87 keV. The splitting has the sign of eQVzz, for the excited level's tabulated quadrupole moment Q of −132 mb (Stone, IAEA, INDC(NDS)-0833, 2021).", "The isomer shift is against CaSnO₃ or SnO₂, from the density at the nucleus by a straight line that is fitted to the measured shifts of 27 sites. How well it ranks similar crystals hasn't been tested.", "Spin–orbit coupling is left out, which can move the gradients at and beside Sn. In our tests it moved some heavy elements' by next to nothing, and Bi's in Bi₂Se₃ by over half.", "The remaining notes are on the crystal's structure and ground state.", "The gap of an oxide of Zn, Cd, In or tetravalent Sn in r²SCAN is often half the real one."], "values": {"sites": {"Sn": {"isomer_shift_mm_per_s": 0.6, "quadrupole_splitting_mm_per_s": -0.37, "Vzz_1e21_V_per_m2": 4.47, "asymmetry": 0, "Vzz_axis": "along c"}}}, "structure": {"cell": {"a": 6.394, "c": 8.29}, "sites": [["Cs", "2a", 0, 0, 0], ["Cs", "2c", 0, 0.5, 0.25], ["Cd", "2b", 0, 0, 0.5], ["Sn", "2d", 0, 0.5, 0.75], ["O", "8g", 0.1275, 0.2726, 0.6245]], "relaxed_in": "r²SCAN", "starting_structure": "a calculated one, made by putting other elements into a structure from the Materials Project or the Crystallography Open Database and relaxing it with the learned potential PET-OMat"}, "ground_state": {"method": "r²SCAN", "program": "dft", "energy_above_hull_meV_per_atom": 49, "magnetic_order": "none"}, "notes_on_the_results": {"notes": ["By Löwdin's projections, Sn's valence shell holds 0.86 s and 1.53 p electrons, of which the p orbital along the axis of Vzz holds 0.51 electrons, and the two across it 0.51 each on average. These counts move charge from anions to cations, so they compare only between sites with like neighbours, and to about 0.03 electron. In our tests an imbalance of under 0.2 electron followed the gradient poorly. In a few test crystals an s electron was worth about +3.6 mm/s of shift, and a p electron −0.4."]}, "run_times": {"this_property": ["r²SCAN single point with electric field gradients (8 atoms, 6×6×6 k-mesh): 23 s on 4 vCPUs (Intel Xeon).", "r²SCAN single point (8 atoms, 6×6×6 k-mesh): 19 s on 4 vCPUs (Intel Xeon).", "Together these used 2.8 vCPU-minutes."]}}